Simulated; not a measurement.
{"what": "Modifying a surface, as before an etch: added I, on bare Si(111), with adatoms and rest atoms (2×2)", "coverage": "2 I atoms in the cell, which is 1.3 per nm², or 1/6 for each (1×1) cell of the unreconstructed face", "series": "The coverage changes, through 2, 4, 6, 8, 12, 16 and 18 in the cell.", "method": "Plane-wave PAW DFT in our DFT code, with a smooth cutoff centred on 570 eV, a Γ-centred 3×3 mesh, a dipole correction, and Gaussian smearing of 0.02 eV, extrapolated to zero. Slabs and gases were relaxed in r²SCAN+rVV10. RPBE, rev-vdW-DF2 and HSE06 are single points on the r²SCAN+rVV10 structures and lattice, and of those only rev-vdW-DF2 has dispersion. The cell keeps the untreated lattice, so a modified layer can be strained. Energies have no zero-point, thermal or spin–orbit terms, and none is a barrier. Each slab's energy had a search for lower electronic states, spin-polarised ones included (a lighter one in HSE06). Each gas is the lowest of a few shapes, in each functional's own lowest spin, which needn't be the measured ground state.", "starting_surface": "H₁₂Si₇₅, over 153.5 Å². The slab was cut from the bulk crystal, with 3 bilayers, adatoms on T4 sites and an H-capped back. The lowest bilayer and its H are held. The (2×2) pattern is a model of the real face's larger 7×7 reconstruction.", "search": "Basin hopping with short anneals, on the learned potentials PET-MAD-XS and PET-MAD-S (1.6), which have no spin, tried 4,027 structures, with the added atoms on the surface, in its bonds and beneath it. The lowest structures with other added elements were also tried here, first on a learned potential. The surface's own atoms could move, but none was added or lost. A structure didn't count if a molecule had come off, if two like added atoms had bonded, if one lay among the held atoms, or if it stood over 6 Å above the starting top. DFT calculated 8 of them and relaxed 6, with PET-MAD-S choosing the optimiser's steps. DFT ranked them without spin, apart from the few that had a search for lower states, and then tried 1 of the others again with spin. The lowest in this cell needn't be the real surface's form, nor one that it can reach.", "known_errors": "This kind's check against measurements passed for structures, and missed for energies and levels. In r²SCAN+rVV10, 25 bond lengths of adatoms on metals, Si and Ge were off by a mean 1.3% (0.03 Å), and the commonest site was right in all 30 layers, though for I on Ni(100) the lowest structure was a rebuilt one, and not the measured overlayer. It overbound H, O, Cl and I on metals by a mean 12% of the bond to the free atom (0.41 eV in 14 cases, against a mark of 8%), and by 28% in the four with a halogen. On those 14, rev-vdW-DF2 erred by 12% and RPBE by 5%. They take the lowest calculated coverage, which can be below the measured one. In r²SCAN+rVV10, eight changes of a work function, ionisation energy or electron affinity were off by a mean 38% (0.51 eV, against a mark of 25%), and 11 of 12 measured signs were right. The largest error was 87% (2.6 eV), for O on diamond, where the search found a rebuilt layer that the real surface needn't have. No binding energy was checked on a semiconductor. Against nine measured enthalpies of reactions among main-group gases, the bare electronic energies were off by a mean 2% (0.16 eV) in r²SCAN+rVV10, 8% in RPBE, 5% in rev-vdW-DF2 and 2% in HSE06. Against four of tungsten's fluorides, which also lack spin–orbit coupling, r²SCAN+rVV10 overbound by a mean 7% (0.9 eV). Removal energies haven't been checked against measurements, and aren't etch rates. They can jump by several eV between coverages, with how well the hole heals. Of about 1,600 whose remaining atoms another calculation also reached, a fifth were over 10% lower with the rest in its lowest known form. RPBE's removal energies can be far below the others'. In one test each on Si, TiN and HfO₂, relaxing the slabs in RPBE at its own volume raised them by 1, 5 and 19% (up to 0.65 eV), which closed under a fifth of that difference. A second search, twice as hard and from another seed, ended over 0.05 eV a cell above or below the first in 3 of 78 plain overlayers, and in 33 of 76 rebuilt layers. Those 33 differed by a median 3% of the mean reaction energy (0.04 eV), and four by over 10%. On the same structures and one k-point, VASP differed from our DFT code by a mean 0.7% in both 173 reaction energies (0.01 eV) and 100 removal energies (0.03 eV). Lower structures can still have been missed. A rebuilt layer's shift of levels depends on the structure that its search ended in, which all the methods share. In 76 such layers a second search moved it by a mean 22% (0.24 eV) in r²SCAN+rVV10, and by up to 2 eV, with a change of sign. It moved 78 plain overlayers' shifts by a mean 4%, and seven of those by 0.05 to 0.5 eV.", "lowest_structure_in_r²SCAN+rVV10": "Back bonds broken in the cell: 6. Added atoms that lie beneath a neighbour: 0. Atoms other than H, N, O, S and halogens that lie over 1.2 Å from the starting places that they best match: 2 Si (up to 3.8 Å). New bonds among the surface's own atoms: 6 Si–Si.", "reaction_energies_eV (negative is downhill)": [{"reaction": "1/2 I₂(g) → I(surface)", "mean_from_the_starting_surface": {"r²SCAN+rVV10": -2.14, "RPBE": -1.58, "rev-vdW-DF2": -1.93, "HSE06": -1.96}, "methods_on_its_sign": "they agree"}, {"reaction": "I(g) → I(surface)", "mean_from_the_starting_surface": {"r²SCAN+rVV10": -3.19, "RPBE": -2.58, "rev-vdW-DF2": -3.04, "HSE06": -2.99}, "methods_on_its_sign": "they agree"}, {"reaction": "HI(g) → I(surface) + 1/2 H₂(g)", "mean_from_the_starting_surface": {"r²SCAN+rVV10": -2.09, "RPBE": -1.54, "rev-vdW-DF2": -1.92, "HSE06": -1.88}, "methods_on_its_sign": "they agree"}], "taking_off_an_atom": {"about": "The energy to take one atom of the surface into the gas, alone or with ligands from within 5 Å. PET-MAD-S ranked up to 12 unlike atoms that have enough within that reach, mostly with only their own and the nearest others, and DFT relaxed what the easiest of those left behind. That had no further search, so each value is an upper bound on its reaction's energy in this cell. A lone atom was taken from a modified site. Bonds and moves are net changes, since a like atom can drop into the hole. Only these products were tried.", "from_this_surface": [{"leaves_as": "SiI(g)", "its_unpaired_electrons_in_r²SCAN+rVV10": 1, "energy_eV": {"r²SCAN+rVV10": 4.91, "RPBE": 4.34, "rev-vdW-DF2": 5.1, "HSE06": 4.58}, "methods_on_the_sign": "they agree", "bonds_cut": {"Si–Si": 4, "Si–I": 1}, "its_ligands": "It had none of its 1 ligand, and took 1 from other atoms.", "atoms_tried": 8, "largest_move_of_the_rest_Å": 0.51}, {"leaves_as": "SiI₂(g)", "its_unpaired_electrons_in_r²SCAN+rVV10": 0, "energy_eV": {"r²SCAN+rVV10": 4.93, "RPBE": 4.07, "rev-vdW-DF2": 5.08, "HSE06": 4.49}, "methods_on_the_sign": "they agree", "bonds_cut": {"Si–Si": 4, "Si–I": 2}, "its_ligands": "It had none of its 2 ligands, and took 2 from other atoms.", "atoms_tried": 4, "largest_move_of_the_rest_Å": 0.51}], "from_the_starting_surface": [{"leaves_as": "Si(g)", "its_unpaired_electrons_in_r²SCAN+rVV10": 2, "energy_eV": {"r²SCAN+rVV10": 5.23, "RPBE": 4.85, "rev-vdW-DF2": 5.2, "HSE06": 5.11}, "methods_on_the_sign": "they agree", "bonds_cut": {"Si–Si": 4}, "atoms_tried": 5, "largest_move_of_the_rest_Å": 0.53}]}, "the_modified_layer": {"about": "All in r²SCAN+rVV10, as means over each group. For the surface's own atoms, two numbers are the values before and after the modification. Bonds are judged by distance. A back bond joins two of the starting surface's atoms, other than H and terminal groups, and counts as broken once it's 25% longer or another atom has gone into it. ICOHP (more negative for a stronger covalent bond, and not a bond energy) and the bond order ICOBI come from our DFT code's own, still provisional projection, and compare only between bonds of the same elements. Bader's charges are left out where their basins are in doubt. Löwdin's depend on the projection, and show only trends.", "added_atoms": [{"atoms": "2 I, bonded to 1 Si", "height_over_those_Å": 2.48, "Bader_charge_e": -0.54, "Löwdin_charge_e": -0.1, "I–Si": {"length_Å": 2.485, "ICOHP_eV": -5.11, "ICOBI": 0.92}}], "lowest_and_highest_added_atom_over_the_starting_top_Å": [1.31, 1.32], "mean_distance_to_the_nearest_like_added_atom_Å": {"I": 4.26}, "the_surface's_atoms": [{"atoms": "2 Si, bonded to 1 I of the added atoms", "rise_Å": -0.17, "Bader_charge_e": [0.11, 0.36], "change_of_Löwdin_charge_e": 0.25, "back_bonds_an_atom": {"before": 3.5, "kept": 3.0, "broken": 0.5}, "kept_back_bonds": {"to": "Si", "length_Å": [2.376, 2.371], "ICOHP_eV": [-5.26, -5.4], "ICOBI": [0.919, 0.906]}}], "broken_back_bonds_in_the_cell": 6, "the_cell's_net_and_summed_absolute_moments_μB": {"after": [0.0, 1.5]}}, "levels_eV": {"about": "The edges are the highest filled and lowest empty levels on the mesh, from the vacuum over the top face. The whole slab's are often states of its untreated back, so the upper half's take only levels with a third or more of their weight above about the starting slab's middle, and can jump by 1 eV or more as a level crosses that share. They are a thin slab's, which may be surface states, and aren't the bulk's ionisation energy or electron affinity.", "edges": {"r²SCAN+rVV10": {"before": {"whole_slab": [-5.07, -4.35], "upper_half": [-5.07, -4.35]}, "after": {"whole_slab": [-4.82, -4.54], "upper_half": [-4.82, -4.54]}}, "HSE06": {"before": {"whole_slab": [-5.21, -4.15], "upper_half": [-5.21, -4.15]}, "after": {"whole_slab": [-4.96, -4.42], "upper_half": [-4.96, -4.42]}}}, "rise_of_the_vacuum_level_over_the_held_atoms'_potential": {"r²SCAN+rVV10": 0.09, "RPBE": 0.1, "rev-vdW-DF2": 0.1, "HSE06": 0.14}}, "other_structures": {"others_that_r²SCAN+rVV10_relaxed_to_within_0.01_to_0.2_eV_a_cell": 0, "some_with_other_sites_or_bonds (which needn't be the next lowest)": [{"r²SCAN+rVV10_energy_above_this_one_eV_a_cell": 0.29, "added_atoms": "2 I bonded to 1 Si. Broken bonds of the surface's own: 0."}, {"r²SCAN+rVV10_energy_above_this_one_eV_a_cell": 0.44, "added_atoms": "2 I bonded to 1 Si. Broken bonds of the surface's own: 6. New ones: 5."}]}, "structure": {"about": "Relaxed in r²SCAN+rVV10, in Cartesian Å, and without its 60 deepest atoms.", "cell": [[13.315, 0.0, 0.0], [-6.657, 11.531, 0.0], [0.0, 0.0, 29.0]], "added": ["I 2.25 11.32 13.04", "I 8.90 4.05 13.04"], "others": ["Si -2.21 7.72 11.97", "Si 4.45 7.66 11.97", "Si 1.11 1.92 11.78", "Si 5.55 1.92 11.02", "Si 8.85 0.00 10.57", "Si 8.85 3.84 10.57", "Si 5.47 9.40 10.54", "Si -1.19 5.98 10.54", "Si -4.23 7.71 10.54", "Si 2.43 7.66 10.54", "Si -1.20 9.49 10.54", "Si 5.45 5.88 10.54", "Si -0.98 1.92 10.50", "Si 2.14 3.71 10.46", "Si 2.14 0.13 10.46", "Si 4.47 0.09 9.95", "Si 4.47 3.76 9.95", "Si 7.76 9.59 9.94", "Si 1.10 5.78 9.94", "Si -2.19 3.91 9.89", "Si 4.47 11.46 9.89", "Si 1.12 9.54 9.89", "Si 7.77 5.84 9.89", "Si 7.64 1.92 9.88", "Si 4.46 7.65 9.37", "Si -2.20 7.73 9.37", "Si 1.07 1.92 9.34"]}, "run_times": ["r²SCAN+rVV10 relaxation of the starting surface in our DFT code, with other functionals' single points (87 atoms): 509 s on 16 vCPUs (AMD EPYC).", "r²SCAN+rVV10 relaxations of a gas in our DFT code, with other functionals' single points, 7 runs (1 to 3 atoms): 29 to 745 s each on 8 vCPUs (AMD EPYC).", "r²SCAN+rVV10 relaxations with the treatment undone, in our DFT code (87 atoms): 281 s on 16 vCPUs (AMD EPYC 9755).", "r²SCAN+rVV10 relaxations of the surfaces that products leave behind, in our DFT code, with other functionals' single points, 3 runs (86 to 87 atoms): 1,273 to 14,610 s each on 16 vCPUs (AMD EPYC, AMD EPYC 9755, Intel Xeon 6975P-C).", "HSE06 single points in our DFT code, from r²SCAN+rVV10's states, 3 runs (87 atoms): 68 to 102 s each on one H100.", "basin hopping on the learned potentials PET-MAD-XS and PET-MAD-S (1.6), 2 runs (89 atoms): 733 to 957 s each on 16 vCPUs (AMD EPYC, Intel Xeon).", "r²SCAN+rVV10 relaxations of a coverage's candidates in our DFT code, with other functionals' single points, 2 runs (89 atoms): 2,476 to 5,096 s each on 16 vCPUs (AMD EPYC, AMD EPYC 9755).", "relaxations with a learned potential, and not DFT, 3 runs (89 atoms): 1 s each on one shared H100."]}